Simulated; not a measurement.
{"formula": "Mg6PdAu2", "space_group": "P-3m1", "property": "electric field gradients and quadrupole couplings", "method": {"name": "r²SCAN", "program": "dft", "known_error": "In our tests on 74 crystals, 83 quadrupole couplings of various elements lay typically 10% from the measured ones, and within 25% four times in five, though small ones can be far off."}, "notes": ["Spin–orbit coupling is left out, which can move the gradients at and beside Au. In our tests it moved some heavy elements' by next to nothing, and Bi's in Bi₂Se₃ by over half."], "caution": "Some of these results are doubtful; see the notes after them.", "values": {"sites": null}, "structure": {"cell": {"a": 4.669, "c": 8.675}, "sites": [["Mg", "2c", 0, 0, 0.3], ["Mg", "2d", "1/3", "2/3", 0.0872], ["Mg", "2d", "1/3", "2/3", 0.4371], ["Pd", "1a", 0, 0, 0], ["Au", "2d", "1/3", "2/3", 0.7552]], "relaxed_in": "r²SCAN", "starting_structure": "a calculated one from the Alexandria database"}, "ground_state": {"method": "r²SCAN", "program": "dft", "energy_above_hull_meV_per_atom": 62, "magnetic_order": "none"}, "notes_on_the_results": {"notes": ["The gradients are for atoms at rest. Vzz is the tensor's principal value of largest size, in 10²¹ V/m², and η its asymmetry. C_Q is the size of eQVzz/h, for ¹⁹⁷Au, which has spin 3/2 and Q = +547 mb (Stone, IAEA, INDC(NDS)-0833, 2021). A site's number counts its element's sites in the structure's order. None is given as a value, since a gradient at Au didn't settle.", "The gradient at Au didn't settle, since its Vzz of about −1.52 changes by 0.47 on a coarser mesh of k-points.", "Vzz at other sites: Mg1 +0.44, Mg2 +0.43, Mg3 −0.84, Pd +1.55.", "At another element's site that isn't called unsure, a coarser mesh of k-points may change the gradient by up to a quarter, or by 0.04 × 10²¹ V/m² where it is small."]}, "run_times": {"this_property": ["r²SCAN single point with electric field gradients, 2 runs (9 atoms, 800 eV cutoff): 16 s (1,536 k-points) and 31 s (3,000 k-points) on 16 vCPUs (AMD EPYC)."]}}